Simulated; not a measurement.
{"formula": "Al2(CN2)3", "space_group": "R-3c", "property": "point defect", "of": {"defect": "Mg on Al's site"}, "method": {"name": "HSE06 supercell at one k-point, with the atoms held where r²SCAN left them after a search in PBEsol, and corrected for its size", "program": "VASP 6.6.1, with our DFT code for the band gap and the permittivities, and pydefect 0.10.1 for the correction", "known_error": "Only two deep acceptors' levels were checked, which were 0.06 and 0.13 eV deeper than measured; it binds localised holes less deeply than our study in r²SCAN, by up to 2 eV in the widest gaps."}, "notes": ["Charges from +1 to −1 were calculated, in a supercell of 88 atoms whose images lie 10.9 Å apart. There, at one mean-value k-point, away from Γ, VASP relaxed eight defect structures with PBEsol, and then, with r²SCAN, the best at each charge that the defect held. A relaxation stops, often at its first step in the second functional, once it is predicted to gain under 4 meV more in the first or 8 meV in the second, and that gain is counted. One that runs out of steps may have up to 50 meV left. The size correction (after Kumagai and Oba) uses a static permittivity of 5.9 to 14.1 by axis.", "Only the nearest neighbours are listed, so longer bonds may be left out.", "The remaining notes are on the crystal's structure and ground state.", "The gap in r²SCAN is typically 20 to 30% too narrow, by our tests."], "caution": "Some of these results are doubtful; see the notes after them.", "values": {"host_band_gap_eV": 4.17, "stable_charges": [0, -1], "further_charges_may_be_stable": true, "transition_levels": [{"charges": "0/-1", "above_valence_band_eV": null, "below_conduction_band_eV": null}]}, "structure": {"cell": {"a": 5.429, "c": 27.472}, "sites": [["Al", "12c", 0, 0, 0.1652], ["C", "18e", 0.3137, 0, 0.25], ["N", "36f", 0.001, 0.3874, 0.54]], "relaxed_in": "r²SCAN", "starting_structure": "a calculated one from the Alexandria database"}, "ground_state": {"method": "r²SCAN", "program": "our DFT code", "energy_above_hull_meV_per_atom": 70, "magnetic_order": "none"}, "notes_on_the_results": {"notes": ["VASP then ran HSE06 on two of the defect's structures and on the perfect cell, with the atoms held. Those are the states that were stable in r²SCAN or might become so, and the hybrid hasn't tested any other charge. The valence-band top is the perfect cell's highest level, moved by r²SCAN's step from its k-point to the true top, and the gap of 4.2 eV is HSE06's by our DFT code.", "As the Fermi level rises through the gap, the defect's charge goes from 0 to −1. (0/−1) isn't settled: at a charge of 0, the study in r²SCAN, with self-interaction taken out, traps its hole, and the hybrid binds it less than that study does, and by under 0.6 eV if at all, on a structure from that study. It isn't known whether the defect can turn positive.", "Counting from the valence-band top, the study from r²SCAN's energies, in the same gap, has (0/−1) at 0.99 eV. That study's energy at a charge of 0 isn't plain r²SCAN's, whose self-interaction tends to spread a carrier. The trapped hole's energy is taken from its orbital, as calculated in the same structure without that carrier.", "At a charge of −1, it has 6 N at 2.12 to 2.18 Å, where Al had 6 N at 1.98 to 2.04 Å.", "With self-interaction taken out, the study in r²SCAN traps a hole 0.99 eV from the valence-band top, at a charge of 0. Methods can differ by half an eV or more on such a carrier, even on one structure.", "These further numbers aren't settled. A state at a charge of 0 isn't counted, since a carrier is bound less than in r²SCAN with its self-interaction taken out. If it is counted, then by HSE06's own states, at 0 and −1, (0/−1) lies 0.43 eV above the valence-band top. The energy of so spread a hole depends on the cell. At its one k-point, the perfect crystal's highest filled level lies 0.07 eV below the valence-band top, and the hole gains up to 0.14 eV by exchange with itself.", "No starting structure put a second hole into the first one's distortion, so a state with two may lie lower than any here, which would deepen its level or add one.", "HSE06 often makes so wide a gap too narrow, by a few tenths of an eV or, in the widest, by over 2 eV, so levels may lie further from one edge or both than is given, and one just inside the true gap may be missed."]}, "run_times": {"this_property": ["Our DFT code, r²SCAN single point (22 atoms, 49 k-points): 4 s on 4 vCPUs (AMD EPYC 9R45).", "Our DFT code, HSE06 single point with band energies (22 atoms, 25 k-points, bands at 2 k-points): 28 s on 16 vCPUs (AMD EPYC).", "Our DFT code, r²SCAN single point with band energies (22 atoms, 108 k-points, bands at 4 k-points): 8 s on 4 vCPUs (AMD EPYC).", "Our DFT code, r²SCAN DFPT Γ-point phonons, permittivity and Born charges with their ground state (22 atoms, 49 k-points, further k-points of its own for the field's response): 25 s on 16 vCPUs (AMD EPYC).", "pydefect, finite-size charge corrections, 14 runs: 2 to 3 s each on 4 vCPUs (AMD EPYC), summing to 35 s.", "Its runs, timed or not, include those on the perfect crystal, and the semilocal search for the defect's structures."]}}